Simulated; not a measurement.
{"formula": "PbZnVO4(OH)", "space_group": "Pnma", "property": "orbital make-up of the electronic states", "method": {"name": "r²SCAN, with Löwdin's projections of the states", "program": "our DFT code", "known_error": "In our tests on 61 crystals, our DFT code and VASP agreed within 0.05 eV on a centre and 1 point on a share nine times in ten, but another choice of orbitals often changes a share by 10 to 60% of itself, and typically moves a centre by 0.1 eV, or by 0.3 for an early metal's d and 0.7 for a metal's p."}, "notes": ["Our DFT code projects the states on free atoms' orbitals, made orthogonal by Löwdin's method, and our own script averages over energy, so counts and shares are approximate.", "A shell's centre is the mean energy of the middle 80% of its filled states, over all its element's atoms, and its marks are the means around their 10% and 90% points. Its count includes its share of the bonds, so a formally empty shell has one too.", "What a shell has below the lowest energy that is counted, as in the 2s bands of N, O and F, is left out, so its count can be short.", "In our tests against measurement (in arXiv:1505.05245 and arXiv:2007.11150), r²SCAN put the d states of Zn and Cd 1.6 to 3.2 eV too high.", "Energies are from the valence-band top, and states are counted down to −12 eV, or −17 for Pb 6s and Zn 3d. A shell may have gaps between its marks, so its centre is a mean and needn't be a level. Weight in a distant band can pull a mark far out, and the centre too.", "The shares of the highest filled and the lowest empty state are means over any states that are degenerate with them. Those within 0.3 eV can differ, since a flatter band nearby can outweigh that state.", "The rest of the states lies in shells that aren't named, such as most elements' outer s, or in no orbital, as between the atoms. Most metals' empty p shells aren't projected on, so their neighbours' counts and shares take in part of that weight.", "These states are calculated without spin–orbit coupling, which would split Pb 6p.", "The remaining notes are on the crystal's structure and ground state.", "In our tests on thirteen oxides of pentavalent V, the gap in r²SCAN was from 13% narrower than the measured one to 30% wider, and more often wider."], "values": {"filled_shells": {"Pb 6s": {"electrons_per_atom": 1.9, "centre_eV": -5.15, "lower_mark_eV": -7.4, "upper_mark_eV": -0.5}, "Pb 6p": {"electrons_per_atom": 0.8, "centre_eV": -3.35, "lower_mark_eV": -5.2, "upper_mark_eV": -1.2}, "Zn 3d": {"electrons_per_atom": 9.9, "centre_eV": -4.38, "lower_mark_eV": -5.4, "upper_mark_eV": -2.2}, "V 3d": {"electrons_per_atom": 2.9, "centre_eV": -3.39, "lower_mark_eV": -5.0, "upper_mark_eV": -1.6}, "O 2p": {"electrons_per_atom": 4.9, "centre_eV": -2.73, "lower_mark_eV": -5.6, "upper_mark_eV": -0.8}, "H 1s": {"electrons_per_atom": 0.3, "centre_eV": -6.35, "lower_mark_eV": -7.4, "upper_mark_eV": -3.6}}, "shares_within_0.3_eV_of_the_valence_band_top_percent": {"O 2p": 72, "Pb 6s": 15, "Zn 3d": 5, "V 3d": 4, "Pb 6p": 2, "the rest": 2}, "shares_within_0.3_eV_of_the_conduction_band_bottom_percent": {"V 3d": 68, "O 2p": 20, "Pb 6p": 7, "the rest": 4}, "shares_of_the_highest_filled_state_percent": {"O 2p": 74, "Pb 6s": 19, "V 3d": 3, "Pb 6p": 2, "Zn 3d": 1, "the rest": 2}, "shares_of_the_lowest_empty_state_percent": {"V 3d": 68, "O 2p": 17, "Pb 6p": 11, "Zn 3d": 1, "the rest": 3}}, "structure": {"cell": {"a": 7.584, "b": 6.064, "c": 9.406}, "sites": [["Pb", "4c", 0.1295, 0.25, 0.3257], ["Zn", "4a", 0, 0, 0], ["V", "4c", 0.1344, 0.25, 0.6895], ["O", "4c", 0.1457, 0.25, 0.0681], ["O", "4c", 0.3127, 0.25, 0.5733], ["O", "4c", 0.4562, 0.25, 0.9146], ["O", "8d", 0.1261, 0.0114, 0.7925], ["H", "4c", 0.2584, 0.25, 0.0169]], "relaxed_in": "r²SCAN", "starting_structure": "a calculated one from the Materials Project"}, "ground_state": {"method": "r²SCAN", "program": "our DFT code", "energy_above_hull_meV_per_atom": 0, "magnetic_order": "none"}, "run_times": {"this_property": ["Our DFT code, r²SCAN single point with density of states (36 atoms, 48 k-points, 432-point k-mesh for the density of states): 57 s on 16 vCPUs (AMD EPYC)."]}}